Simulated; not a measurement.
{"formula": "ZnInGaO4", "crystal": "ordered InGaZnO4", "space_group": "R3m", "property": "how much a point defect lowers the lattice thermal conductivity", "of": {"defect": "Mg on In's site", "site": "3a (0, 0, 0.2153)", "charge": -1, "unpaired_electrons": 0, "guest's_distance_from_that_site_in_r²SCAN_Å": 0.01, "masses_amu": {"Mg": 24.3, "In": 114.8}, "1e20_per_cm3_as_percent_of_the_atoms": 0.12}, "series": ["Defects on In's site in ordered InGaZnO4, at a charge of −1, as scatterers of heat", "Mg on In's site in ordered InGaZnO4, at each charge, as a scatterer of heat", "Mg on In's site in different crystals, at a charge of −1, as a scatterer of heat"], "method": {"programs": "VASP 6.6.1 for the forces, phono3py 4.13 for three-phonon scattering and the Boltzmann equation, FourPhonon 1.3 for four-phonon scattering, and our own scripts for the sum over the three lowest branches, isotope scattering (by Tamura's formula), relaxations, force constants and T-matrix", "steps": ["The defect's spin and starting structure were taken from a separate search of ours in VASP, among several structures. By that search's energies in r²SCAN, set against HSE06's band edges, this is its stable charge for Fermi levels from 0.61 to 3.03 eV above the valence-band top, in a gap of 3.03 eV.", "It was relaxed in r²SCAN in supercells of 63 and 175 sites, and from r²SCAN's structure in HSE06 and in PBEsol in 63, each at that method's own lattice constants, in a uniform background charge. Its distances and stretching constants are given for the large supercell in r²SCAN, and for the small one in the other two.", "In each of those, force constants were calculated for the guest and its first neighbours, and for any far-moved or spin-bearing atoms and their neighbours, by moves of ±0.02 Å, with symmetry used for equivalent atoms. In r²SCAN's small supercell that was done for the nearest 14 atoms, out to about the second neighbours, and every method takes the outer ones' part from there. HSE06 and PBEsol take the change from the small supercell to the large one from r²SCAN. Further out, to about 9 Å, the change in the force constants comes from the defect's strain and the pure crystal's third-order constants.", "Each phonon's rate of scattering is the T-matrix's, which holds to all orders for one defect in an endless crystal (after Mingo and others, 2010). It's averaged over the defect's orientations, multiplied by the concentration, and added to the phonon's other rates. A rate that is given for a frequency is a weighted mean over the phonons within about 12% of it, each scaled to it as the fourth power (or within about 20% and as the square, for the pure crystal's). So near a sharp resonance it can be far from the rate at that very frequency. Mass and bonds interfere, so their separate parts don't add up to the whole. A resonance here is a frequency at which one scattering channel's phase shift rises through an odd multiple of π/2, where that channel scatters as strongly as it can. It may be sharp or very broad, and is counted only if the shift goes on by at least 0.1π before it falls back. The shifts are found with the crystal's spectrum smoothed over about 0.2% of its highest frequency, so a resonance that needs a sharper feature of that spectrum, such as a flat band's edge, isn't counted. In 200 tests on coarser grids of frequencies and wavevectors, 96% gave the same result within 3%. In the others the lowest resonance moved by up to 60%, or was found on only one grid.", "The pure crystal was relaxed in each method, at 0 K and with no thermal expansion. HSE06's was relaxed in r²SCAN with the hybrid's change in the forces and stress added, as found in a supercell of 63 atoms.", "Its harmonic force constants come from moving each atom by ±0.02 Å, in r²SCAN in a supercell of 224 atoms. HSE06's and PBEsol's are those, plus the method's own difference from r²SCAN in 63 atoms. Each supercell has one k-point, away from Γ, and a cutoff of 420 eV. The dipoles' long-range part has VASP's Born charges in PBEsol, and the electronic permittivity in r²SCAN from our DFT code. It's multiplied by 1.07 in HSE06 and 0.89 in PBEsol, as fitted to their distant force constants.", "Its third- and fourth-order constants were fitted to the forces in small, randomly shaken supercells, in r²SCAN and in PBEsol. HSE06 has no fit of its own. It takes r²SCAN's, with the third order multiplied by 0.97, the ratio of the two methods' cubic forces in one shaken supercell.", "The conductivity is the lattice's alone, with three-phonon, four-phonon and natural isotope scattering, and is a mean over directions unless one is named. Relaxation times were summed over a mesh of 4,761 wavevectors, except in the three lowest branches, which our own script summed over 6,000 distinct ones that crowd towards Γ. There the three- and four-phonon rates are interpolated, with the three-phonon ones near Γ calculated on meshes two and four times as fine. For longer waves than were calculated, both are taken to fall as the square of the frequency. What the full solution of the Boltzmann equation adds to the relaxation times' result was taken from a mesh of 729 wavevectors, and the tunnelling between branches was added."], "known_error": "This method missed our pass mark against measurements at 300 K. For 11 impurities that give few free carriers, r²SCAN's added thermal resistivity is typically off by a factor of 1.6, either way, where the mark was 1.5. The worst three are off by 2.5 to 3, and the conductivity itself typically by 22%. Of 21 pairs of their samples that differ clearly, 15 are in the right order. A twelfth impurity gave no result. No oxide is in that check. It's much worse for dopants that give free carriers. For five in Si, 3C-SiC and GaN, the measured added resistivity is typically four times r²SCAN's, and can be far more, probably because the carriers' own scattering is left out. So these values aren't those of a crystal with that many free carriers. The change in the force constants is cut off beyond the nearest atoms, in every method alike. Against r²SCAN's own forces for a frozen sound wave, on ten dopants, that put the bonds' part of the scattering off by about 10% in the middle of the acoustic band, and by a typical factor of 1.5 (2.7 at worst) at the lowest frequencies tested, either way. Against published calculations of 12 defects, r²SCAN's added resistivity is within 40% for nine. For three shallow dopants it's about two to four times smaller than theirs, which we haven't explained."}, "results": {"r²SCAN": {"mean_conductivity_at_300_K_without_free_carriers_W_per_m_K": {"pure": 24.6, "1e17 per cm³": 24.6, "1e18 per cm³": 24.6, "1e19 per cm³": 24.4, "1e20 per cm³": 22.7, "1e21 per cm³": 15.9}, "defects_per_cm3_that_lower_it_by": {"a tenth": 1.4e+20, "half": "over 1e21"}, "with_1e20_defects_per_cm3": {"fall_at_300_K_percent": 7.9, "added_thermal_resistivity_at_300_K_m_K_per_kW": 3.5, "conductivity_at_300_K_with_part_of_the_scattering_W_per_m_K": {"the change of mass alone": 23.0, "the change of the bonds alone": 23.3}, "other_conductivities_W_per_m_K": {"across c, at 300 K": {"pure": 27.8, "with_defects": 25.4}, "along c, at 300 K": {"pure": 18.2, "with_defects": 17.3}, "at 200 K": {"pure": 43.5, "with_defects": 38.2}, "at 400 K": {"pure": 17.2, "with_defects": 16.2}, "at 600 K": {"pure": 10.6, "with_defects": 10.2}, "with boundaries that limit free paths to 20 nm, at 300 K": {"pure": 5.76, "with_defects": 5.34}, "with boundaries that limit free paths to 100 nm, at 300 K": {"pure": 10.4, "with_defects": 9.4}, "with boundaries that limit free paths to 1000 nm, at 300 K": {"pure": 17.0, "with_defects": 15.3}}, "below_which_half_of_the_heat_is_carried_by_relaxation_times_at_300_K": {"frequency_THz": {"pure": 1.7}, "free_path_nm": {"pure": 180}}, "mean_scattering_rates_of_phonons_at_300_K_per_ns": {"0.5 THz": {"by_the_defects": 0.015, "by_their_mass_alone": 0.0096, "by_their_bonds_alone": 0.0057, "in_the_pure_crystal": 1.8}, "1 THz": {"by_the_defects": 0.23, "by_their_mass_alone": 0.14, "by_their_bonds_alone": 0.087, "in_the_pure_crystal": 8.0}, "1.5 THz": {"by_the_defects": 1.1, "by_their_mass_alone": 0.7, "by_their_bonds_alone": 0.39, "in_the_pure_crystal": 21}, "2 THz": {"by_the_defects": 2.2, "by_their_mass_alone": 1.4, "by_their_bonds_alone": 1.0, "in_the_pure_crystal": 37}, "3 THz": {"by_the_defects": 25, "by_their_mass_alone": 12, "by_their_bonds_alone": 27, "in_the_pure_crystal": 130}, "4 THz": {"by_the_defects": 38, "by_their_mass_alone": 26, "by_their_bonds_alone": 26, "in_the_pure_crystal": 170}}}, "lowest_resonance": {"frequency_THz": 4.1}, "the_guest's_neighbours": [{"to": "3 O", "distance_Å": 2.14, "stretching_constant_eV_per_Å2": 1.0}, {"to": "3 O", "distance_Å": 2.16, "stretching_constant_eV_per_Å2": 0.8}], "In's_neighbours_in_the_pure_crystal": [{"to": "6 O", "distance_Å": 2.19, "stretching_constant_eV_per_Å2": 4.3}], "principal_stiffnesses_against_moving_that_atom_alone_eV_per_Å2": {"Mg": [6.0, 9.4, 9.4], "In in the pure crystal": [10.3, 19.5, 19.5]}}, "HSE06": {"mean_conductivity_at_300_K_without_free_carriers_W_per_m_K": {"pure": 25.5, "1e17 per cm³": 25.5, "1e18 per cm³": 25.5, "1e19 per cm³": 25.2, "1e20 per cm³": 23.5, "1e21 per cm³": 16.4}, "defects_per_cm3_that_lower_it_by": {"a tenth": 1.4e+20, "half": "over 1e21"}, "with_1e20_defects_per_cm3": {"fall_at_300_K_percent": 7.9, "added_thermal_resistivity_at_300_K_m_K_per_kW": 3.4, "conductivity_at_300_K_with_part_of_the_scattering_W_per_m_K": {"the change of mass alone": 23.8, "the change of the bonds alone": 24.0}, "other_conductivities_W_per_m_K": {"across c, at 300 K": {"pure": 28.7, "with_defects": 26.2}, "along c, at 300 K": {"pure": 19.1, "with_defects": 18.1}, "at 200 K": {"pure": 44.8, "with_defects": 39.3}, "at 400 K": {"pure": 17.8, "with_defects": 16.7}, "at 600 K": {"pure": 11.0, "with_defects": 10.6}, "with boundaries that limit free paths to 20 nm, at 300 K": {"pure": 5.88, "with_defects": 5.44}, "with boundaries that limit free paths to 100 nm, at 300 K": {"pure": 10.7, "with_defects": 9.64}, "with boundaries that limit free paths to 1000 nm, at 300 K": {"pure": 17.4, "with_defects": 15.7}}, "below_which_half_of_the_heat_is_carried_by_relaxation_times_at_300_K": {"frequency_THz": {"pure": 1.7}, "free_path_nm": {"pure": 180}}, "mean_scattering_rates_of_phonons_at_300_K_per_ns": {"0.5 THz": {"by_the_defects": 0.015, "by_their_mass_alone": 0.0091, "by_their_bonds_alone": 0.0058, "in_the_pure_crystal": 1.7}, "1 THz": {"by_the_defects": 0.22, "by_their_mass_alone": 0.14, "by_their_bonds_alone": 0.088, "in_the_pure_crystal": 8.2}, "1.5 THz": {"by_the_defects": 1.0, "by_their_mass_alone": 0.68, "by_their_bonds_alone": 0.4, "in_the_pure_crystal": 20}, "2 THz": {"by_the_defects": 2.2, "by_their_mass_alone": 1.5, "by_their_bonds_alone": 1.1, "in_the_pure_crystal": 35}, "3 THz": {"by_the_defects": 25, "by_their_mass_alone": 12, "by_their_bonds_alone": 23, "in_the_pure_crystal": 120}, "4 THz": {"by_the_defects": 34, "by_their_mass_alone": 26, "by_their_bonds_alone": 33, "in_the_pure_crystal": 170}}}, "lowest_resonance": {"frequency_THz": 4.1}, "the_guest's_neighbours": [{"to": "3 O", "distance_Å": 2.16, "stretching_constant_eV_per_Å2": 0.6}, {"to": "3 O", "distance_Å": 2.17, "stretching_constant_eV_per_Å2": 0.5}], "In's_neighbours_in_the_pure_crystal": [{"to": "6 O", "distance_Å": 2.19, "stretching_constant_eV_per_Å2": 4.1}], "principal_stiffnesses_against_moving_that_atom_alone_eV_per_Å2": {"Mg": [5.8, 9.1, 9.1], "In in the pure crystal": [10.3, 19.5, 19.5]}}, "PBEsol": {"mean_conductivity_at_300_K_without_free_carriers_W_per_m_K": {"pure": 23.3, "1e17 per cm³": 23.3, "1e18 per cm³": 23.3, "1e19 per cm³": 23.1, "1e20 per cm³": 21.5, "1e21 per cm³": 15.2}, "defects_per_cm3_that_lower_it_by": {"a tenth": 1.4e+20, "half": "over 1e21"}, "with_1e20_defects_per_cm3": {"fall_at_300_K_percent": 7.7, "added_thermal_resistivity_at_300_K_m_K_per_kW": 3.6, "conductivity_at_300_K_with_part_of_the_scattering_W_per_m_K": {"the change of mass alone": 21.8, "the change of the bonds alone": 22.2}, "other_conductivities_W_per_m_K": {"across c, at 300 K": {"pure": 26.2, "with_defects": 24.0}, "along c, at 300 K": {"pure": 17.5, "with_defects": 16.6}, "at 200 K": {"pure": 41.0, "with_defects": 36.1}, "at 400 K": {"pure": 16.3, "with_defects": 15.4}, "at 600 K": {"pure": 10.2, "with_defects": 9.82}, "with boundaries that limit free paths to 20 nm, at 300 K": {"pure": 5.48, "with_defects": 5.08}, "with boundaries that limit free paths to 100 nm, at 300 K": {"pure": 9.81, "with_defects": 8.91}, "with boundaries that limit free paths to 1000 nm, at 300 K": {"pure": 16.0, "with_defects": 14.5}}, "below_which_half_of_the_heat_is_carried_by_relaxation_times_at_300_K": {"frequency_THz": {"pure": 1.6}, "free_path_nm": {"pure": 190}}, "mean_scattering_rates_of_phonons_at_300_K_per_ns": {"0.5 THz": {"by_the_defects": 0.016, "by_their_mass_alone": 0.011, "by_their_bonds_alone": 0.006, "in_the_pure_crystal": 1.9}, "1 THz": {"by_the_defects": 0.24, "by_their_mass_alone": 0.16, "by_their_bonds_alone": 0.092, "in_the_pure_crystal": 8.4}, "1.5 THz": {"by_the_defects": 1.2, "by_their_mass_alone": 0.75, "by_their_bonds_alone": 0.42, "in_the_pure_crystal": 22}, "2 THz": {"by_the_defects": 2.3, "by_their_mass_alone": 1.5, "by_their_bonds_alone": 1.1, "in_the_pure_crystal": 40}, "3 THz": {"by_the_defects": 19, "by_their_mass_alone": 11, "by_their_bonds_alone": 21, "in_the_pure_crystal": 120}, "4 THz": {"by_the_defects": 41, "by_their_mass_alone": 25, "by_their_bonds_alone": 23, "in_the_pure_crystal": 190}}}, "lowest_resonance": {"frequency_THz": 3.9}, "the_guest's_neighbours": [{"to": "3 O", "distance_Å": 2.15, "stretching_constant_eV_per_Å2": 1.0}, {"to": "3 O", "distance_Å": 2.16, "stretching_constant_eV_per_Å2": 0.9}], "In's_neighbours_in_the_pure_crystal": [{"to": "6 O", "distance_Å": 2.19, "stretching_constant_eV_per_Å2": 4.1}], "principal_stiffnesses_against_moving_that_atom_alone_eV_per_Å2": {"Mg": [5.7, 9.1, 9.1], "In in the pure crystal": [9.7, 18.4, 18.4]}}}, "agreement": "At 300 K, 1e20 of these defects per cm³ lower the mean conductivity by 7.9% in r²SCAN, 7.9% in HSE06 and 7.7% in PBEsol. So the methods agree closely on the added resistivity, whose largest value is 1.06 times the smallest. Beside that of the In that it replaces, the guest's mean stiffness is 50% lower in r²SCAN, 52% lower in HSE06 and 49% lower in PBEsol. In every method the changes of mass and of the bonds scatter about equally. The lowest resonance is at 4.1 THz in r²SCAN, 4.1 THz in HSE06 and 3.9 THz in PBEsol.", "structure": {"host": {"cell_in_Å": {"r²SCAN": {"a": 3.317, "c": 25.809}, "HSE06": {"a": 3.313, "c": 25.837}, "PBEsol": {"a": 3.317, "c": 25.791}}, "sites_in_r²SCAN": [["Zn", "3a", 0.0, 0.0, -0.0004], ["In", "3a", 0.0, 0.0, 0.2153], ["Ga", "3a", 0.0, 0.0, 0.4313], ["O", "3a", 0.0, 0.0, 0.0973], ["O", "3a", 0.0, 0.0, 0.3548], ["O", "3a", 0.0, 0.0, 0.507], ["O", "3a", 0.0, 0.0, 0.9232]], "starting_structure": "a calculated one from the Materials Project"}, "the_guest's_place_in_r²SCAN_as_fractions_of_the_cell": [0.0, 0.0, 0.215], "nearby_atoms_in_r²SCAN_in_Å_from_the_guest_with_x_along_a_and_y_in_the_plane_of_a_and_b": [["Mg", 0.0, 0.0, 0.0], ["O", -1.62, 0.93, 1.05], ["O", 0.0, -1.87, 1.05], ["O", 1.62, 0.93, 1.05], ["O", -1.62, -0.94, -1.07], ["O", 0.0, 1.87, -1.07], ["O", 1.62, -0.94, -1.07], ["O", 0.0, 0.0, -3.11], ["In", 1.63, -2.82, 0.0], ["In", 1.63, 2.82, 0.0], ["In", -1.63, 2.82, 0.0], ["In", 3.26, 0.0, 0.0], ["In", -3.26, 0.0, 0.0], ["In", -1.63, -2.82, 0.0]]}, "notes": {"on all the methods": ["These values are for this defect alone, spread at random, with no clusters or precipitates. The higher concentrations may be far more than the crystal can dissolve.", "A charged defect comes with free carriers or with other defects that balance its charge, and their own scattering is left out, as is any heat that carriers conduct. For a shallow dopant, the free carriers can scatter more than the dopant does.", "The charge's pull on the ions is included only within the supercell. In 16 tests in r²SCAN, carrying it on to 11 Å by Coulomb's law typically raised the added resistivity by about 10% (from −4 to +21%), so it's probably a little low here, unless other charges screen that pull. The rates at the lowest frequencies typically rose by half, and at most nearly threefold, while some others fell. In 56 more tests it moved the lowest resonance by over 10% in about a tenth, and at most by a factor of two.", "Spin–orbit coupling is left out.", "In r²SCAN, the added resistivity at 1e20 per cm³ changes by 0.1% without the finest mesh of wavevectors, by relaxation times, and by 5.5% if the second neighbours' own force constants come from the strain alone.", "The real material's atoms are disordered, which scatters phonons strongly. This ordered model conducts much better, so a defect lowers its conductivity by a larger share.", "The pure crystal's own force constants and scattering rates were calculated once beforehand, in 1,491 core-hours, which the runs below leave out.", "VASP prints its BRMIX warning once in a charged cell's first, rough run, since that starts from neutral atoms' density. That one is harmless."]}, "run_times": ["r²SCAN relaxation in VASP (63 atoms): 784 s on 16 vCPUs (AMD EPYC).", "r²SCAN force constants in VASP (63 atoms): 2,969 s on 16 vCPUs (AMD EPYC).", "the change in the force constants, and the supercell's stability, 4 runs: 1 to 2 s each on 4 vCPUs (AMD EPYC, Intel Xeon).", "r²SCAN relaxation in VASP (175 atoms): 1,604 s on 32 vCPUs (Intel Xeon).", "r²SCAN force constants in VASP, 3 runs (175 atoms): 2,607 to 4,207 s each on 32 vCPUs (AMD EPYC, Intel Xeon).", "the T-matrix, and the Boltzmann equation in phono3py, 3 runs: 201 to 237 s each on 16 vCPUs (AMD EPYC, Intel Xeon).", "the scattering's phase shifts, for any resonances, 3 runs: 87 to 93 s each on 16 vCPUs (AMD EPYC, Intel Xeon).", "HSE06 relaxation in VASP (63 atoms): 1,237 s on 16 vCPUs (AMD EPYC).", "HSE06 force constants in VASP, 3 runs (63 atoms): 1,889 to 2,557 s each on 16 vCPUs (AMD EPYC, Intel Xeon).", "PBEsol relaxation in VASP (63 atoms): 149 s on 16 vCPUs (AMD EPYC).", "PBEsol force constants in VASP (63 atoms): 592 s on 16 vCPUs (Intel Xeon)."]}